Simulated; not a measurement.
{"formula": "Fe6GaAl", "space_group": "Cmmm", "property": "relaxed structure and formation energy", "method": {"name": "r²SCAN", "program": "dft", "known_error": "On magnetic metals in our tests, it missed measured formation enthalpies by 0.08 eV per atom and volumes by 2% on average. Its competing phases and elements may have used any of our builds. Put on one zero, their energies agreed within 0.13 meV per atom in nine of ten, but about one magnetic run in fifty ended in another state."}, "notes": ["A learned potential took the relaxation's first steps, and DFT finished it. No distortion of lower symmetry was looked for, except any that an order of spins or orbitals brings, so the crystal may be unstable against one.", "The hull is built from a list of measured and predicted phases of these elements, in the same method. Most of those were relaxed by a learned potential and then loosely by DFT, which in a few left the potential's cell as it was.", "In our tests the cohesive energies of 22 transition metals missed by 0.4 eV per atom on average, and a compound carries its elements' errors in proportion.", "The states at the Fermi level are averaged over about 0.1 eV.", "A label such as Fe1 counts that element's sites, in the structure's order.", "The formation energy is relative to ferromagnetic bcc Fe, α-Ga and fcc Al.", "r²SCAN puts the magnetic metals Cr, Fe and Co too low in energy beside many of their compounds, so one that has been made can seem unstable, most of all where that element is among its competing phases. In our tests, the formation energies of CoSb, Co₂P, Zr₂Co, HfCo₂, FeGe, FeSi and Cr₃Si lay about 0.1 to 0.2 eV per atom above measured ones, but those of Pt's alloys with Cr or Fe (CrPt₃, FePt, FePt₃ and Fe₃Pt) lay about as far below.", "r²SCAN can give a metal moments that are too large, or that the real one lacks, and can choose the wrong order."], "structure": {"cell": {"a": 7.287, "b": 10.298, "c": 10.297}, "sites": [["Fe", "2a", 0, 0, 0], ["Fe", "2b", 0.5, 0, 0], ["Fe", "2c", 0.5, 0, 0.5], ["Fe", "2d", 0, 0, 0.5], ["Fe", "8n", 0, 0.2503, 0.2499], ["Fe", "16r", 0.2498, 0.1252, 0.375], ["Fe", "16r", 0.2499, 0.3753, 0.125], ["Ga", "4i", 0, 0.2503, 0], ["Ga", "4k", 0, 0, 0.2502], ["Al", "4j", 0, 0.2508, 0.5], ["Al", "4l", 0, 0.5, 0.2506]], "relaxed_in": "r²SCAN", "before_relaxation": {"source": "a calculated one from the Alexandria database", "space_group": "Cmmm", "cell": {"a": 7.308, "b": 10.325, "c": 10.309}, "sites": [["Fe", "2a", 0, 0, 0], ["Fe", "2b", 0.5, 0, 0], ["Fe", "2c", 0.5, 0, 0.5], ["Fe", "2d", 0, 0, 0.5], ["Fe", "8n", 0, 0.2504, 0.2503], ["Fe", "16r", 0.2499, 0.1252, 0.3751], ["Fe", "16r", 0.2499, 0.3753, 0.1251], ["Ga", "4i", 0, 0.2504, 0], ["Ga", "4k", 0, 0, 0.2504], ["Al", "4j", 0, 0.2507, 0.5], ["Al", "4l", 0, 0.5, 0.2506]]}}, "values": {"formation_energy_eV_per_atom": -0.15, "energy_above_hull_meV_per_atom": 7, "cohesive_energy_eV_per_atom": 4.45, "band_gap_eV": 0.0, "states_at_fermi_level_per_eV_per_atom": 0.4, "unenhanced_sommerfeld_coefficient_mJ_per_K2_per_mol_of_atoms": 0.94, "density_g_per_cm3": 7.42, "volume_Å3_per_atom": 12.07, "magnetic_order": "ferromagnetic", "kind_of_order_is_decided_in_this_method": true, "net_moment_μB_per_formula_unit": 14.47, "dimensions_of_bonding": 3, "is_polar": false, "nearest_neighbours_Å": {"Fe–Al": 2.57, "Fe–Fe": 2.57, "Fe–Ga": 2.57}, "neighbours": {"Fe1": "8 Fe at 2.57 Å and 4 Ga at 2.58 Å [cuboctahedron]", "Fe2 and Fe4": "2 Ga at 2.57 Å, 8 Fe at 2.57 to 2.58 Å and 2 Al at 2.58 Å [cuboctahedron]", "Fe3": "4 Al at 2.57 Å and 8 Fe at 2.58 Å [cuboctahedron]", "Fe5": "2 Al at 2.57 Å, 2 Ga at 2.57 and 2.58 Å and 8 Fe (6 at 2.57 and 2 at 2.58 Å) [cuboctahedron]", "Fe6": "8 Fe (5 at 2.57 and 3 at 2.58 Å), 3 Al (2 at 2.57 and 1 at 2.58 Å) and 1 Ga at 2.57 Å [cuboctahedron]", "Fe7": "8 Fe (6 at 2.57 and 2 at 2.58 Å), 3 Ga (1 at 2.57 and 2 at 2.58 Å) and 1 Al at 2.58 Å [cuboctahedron]", "Ga1 and Ga2": "12 Fe at 2.57 to 2.58 Å [cuboctahedron]", "Al1 and Al2": "12 Fe at 2.57 to 2.58 Å [cuboctahedron]"}, "shortest_distances_of_other_pairs_Å": {"Al–Al": 3.63, "Ga–Al": 3.64, "Ga–Ga": 3.64}, "lowest_mixture_of_other_formulas": [{"formula": "Fe3Al", "space_group": "R-3m", "share_of_atoms": 0.5, "formation_energy_eV_per_atom": -0.188, "structure_is_from": "our own calculations"}, {"formula": "Fe3Ga", "space_group": "Pm-3m", "share_of_atoms": 0.5, "formation_energy_eV_per_atom": -0.126, "structure_is_from": "the Materials Project"}], "energy_above_that_mixture_meV_per_atom": 7}, "notes_on_the_results": {"notes": ["Another structure of this formula, one built by analogy with a form of Ni₆GaAl, in space group P4/mmm, is level with the crystal, and has nearly the same volume."]}, "run_times": {"relaxation_and_ground_state": ["The learned potential PET-OMat, first guess at the structure, which DFT may not use (32 atoms): 9 s on 4 vCPUs (Intel Xeon).", "r²SCAN single point, 25 runs: from 45 s to 4.3 min (both of those: 32 atoms, 96 k-points, spin-polarised, light settings) on 4 vCPUs, summing to 50 min.", "r²SCAN single point, 4 runs (spin-polarised): from 4 s (32 atoms, 96 k-points, light settings) to 5 s (64 atoms, 48 k-points, light settings) on one H100 GPU, summing to 17 s.", "r²SCAN single point, 13 runs (spin-polarised): from 17 s (32 atoms, 96 k-points, light settings) to 2.0 min (64 atoms, 48 k-points, light settings) on 16 vCPUs, summing to 12 min.", "r²SCAN relaxation, 4 runs (spin-polarised): from 55 s (32 atoms, 108 k-points, 2 steps) to 3.8 min (64 atoms, 50 k-points, 7 steps) on 16 vCPUs, summing to 8.0 min.", "r²SCAN relaxation (32 atoms, 108 k-points, spin-polarised, 6 steps): 6 s on one H100 GPU.", "r²SCAN single point, with its SCF unconverged (32 atoms, 96 k-points, spin-polarised, light settings): 20 min on 4 vCPUs (Intel Xeon Platinum 8488C).", "r²SCAN single point (32 atoms, 96 k-points, spin-polarised, light settings): 3.5 min on 32 vCPUs (AMD EPYC).", "r²SCAN single point with band energies (32 atoms, 256 k-points, bands at 133 k-points, spin-polarised): 6 s on one H100 GPU.", "Together these used 12 vCPU-hours and 29 s of an H100."]}}